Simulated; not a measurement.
{"title": "Br• breaking the Si–Si back bond of (*Si)₂SiCl₂, on Si(100)-(2×1), with one Cl on each dimer atom (after 1 Cl₂)", "sort": "a radical's attack on a back bond", "process": "chemical etching, by neutral molecules or atoms in a vacuum, with no ions, light or solvent", "equation": "(*Si)₂SiCl₂ + Br(g) → (*Si)SiBrCl₂ + *Si•", "notation": "A star marks an atom that is bound to the rest of the solid, a dot a dangling bond, and (g) one molecule or atom in the gas.", "surface": "Si(100)-(2×1), with one Cl on each dimer atom. The surface had already been through (*Si)₂(*SiCl)SiCl + Cl₂(g) → (*Si)₂SiCl₂ + *SiCl₂. Each earlier step gave the lowest such product that a search found, whatever its barrier.", "molecules": ["Br, bromine atom"], "series": [{"series": "A radical breaks one of a surface atom's bonds (the surface: Si(100)-(2×1), with one Cl on each dimer atom; the site: 1; the bond: to *Si (a back bond); the atom's end groups: Cl₂; the atom's bonds to the solid: 2; the atom that the radical attacks: the reacting one; the earlier steps: 1 × Cl₂)", "what_changes": "the etchant", "here": "Br"}, {"series": "A radical breaks one of a surface atom's bonds (the etchant: Br; the atom's end groups: Cl₂; the atom's bonds to the solid: 2; the atom that the radical attacks: the reacting one; the earlier steps: 1 × Cl₂; the kind of bond: one to the solid)", "what_changes": "the surface and its site", "here": "Si(100)-(2×1), with one Cl on each dimer atom; site 1; (*Si)₂SiCl₂; bond to *Si (a back bond)"}, {"series": "A radical breaks one of a surface atom's bonds (the etchant: Br; the surface: Si(100)-(2×1), with one Cl on each dimer atom; the site: 1; the atom's end groups at first: Cl; the atom that the radical attacks: the reacting one; the kind of bond: one to the solid; the earlier steps' gas: Cl₂)", "what_changes": "the number of earlier steps on that atom", "here": "1, (*Si)₂SiCl₂, bond to *Si (a back bond)"}], "method": {"slab": "The slab was cut from the bulk crystal, with 7 atomic layers and an H-capped back. The lowest 2 layers and their H are held. For this record DFT relaxed all but the 32 held atoms of the slab's 82 (Si₅₆H₁₆Cl₁₀), in a periodic cell of 10.87 by 10.87 Å at 90° (1.18 nm²) that is 27.5 Å high.", "dft": "Plane-wave PAW DFT, with a cutoff of 510 eV (around which the plane waves fade out), a 2×2 mesh of k-points shifted from Γ by 0.5 and 0.5 of a step, Gaussian smearing of 0.01 eV and a dipole correction. Each gas is one molecule in a box, at the same cutoff. Structures were converged on r²SCAN+rVV10's own forces, to 0.03 eV/Å unless a doubt says otherwise, by our optimiser, in which a learned potential only chooses the next point. Each energy is then a single point with a search for lower electronic states, magnetic ones included. The values in HSE06-D3(BJ), rev-vdW-DF2 and RPBE are such single points on r²SCAN+rVV10's structures, and not those methods' own minima or saddles. RPBE has no dispersion term, so can put a state that dispersion binds, as it does a large adsorbed molecule, far too high.", "search": "Paths were searched with the potential PET-MAD (PET-MAD-S 1.6, learned from r²SCAN without spin), with D3(BJ) added. From 2 choices of reacting atoms it relaxed 96 poses with the bonds half made, tried to climb from 4 of them to saddles, and drove the bonds from 10 other starts, and found 5 paths, repeats included. 2 of the lowest paths were then tried in DFT. The record gives one that runs downhill from the gas if there is one, and otherwise the lowest, preferring those without side reactions. Each saddle has a negative curvature in DFT, and was followed down on both sides. A lower path, or another reaction altogether, may exist. Any barrier between the gas and the path's start wasn't searched for in DFT. Beside those counts, a second search from 22 new starts, with another learned potential, offered DFT one further path. Paths that begin after some other reaction were refused. That was so for 6 of the first search's tries, so another reaction may come first. The lowest product was also sought by a second search, from new starts. DFT also relaxed an adsorbed form that was built from a like step's. That gave the adsorbed complex.", "clusters": "A value “on a cluster” is the slab's in HSE06-D3(BJ), plus the named method's less HSE06-D3(BJ)'s on H15BrCl3Si9, which is cut from each structure around the reacting atoms, with H on its 15 cut bonds. A gas is its own cluster. Those runs are the DFT code's, all-electron and scalar-relativistic, with the functionals in x2c-TZVPPall with added diffuse functions, and with no counterpoise correction. Whatever the cluster leaves out, such as most of a molecule's binding by dispersion, stays the hybrid's. As a test of the cut, the change from r²SCAN+rVV10 to HSE06-D3(BJ) in the barrier differs by 0.01 eV between cluster and slab, or 3% of that value.", "zero_point_terms": "They are harmonic, from the vibrations of 9 atoms at and around the reacting bonds, with all the others held.", "warnings": "The optimiser's points go through the program's interface for dynamics, which can warn of a trajectory's energy whenever the search jumps to an unrelated structure. A real change of electronic state at a given structure shows against its single point, and is then listed as a doubt."}, "known_errors": ["For five abstractions of H from silanes and germane by H or Br atoms in the gas, whose measured activation energies are 0.03 to 0.22 eV, r²SCAN+rVV10 and HSE06-D3(BJ) gave no barrier, and CCSD(T) on r²SCAN+rVV10's paths was 67% too low, so all missed our mark. The highest step of one atom's removal didn't predict the measured activation energies of eight whole etches of Si and SiO₂, and missed our mark. Three of those, all by halogens or their atoms, had a stage for which no path to a stable product was found, and the other five were off by 0.8 eV on average (about 80%).", "In a random 44 steps with a whole barrier, a harder search from another seed moved that by a mean 0.04 eV (3%), and lowered no highest saddle by over 0.05 eV, but in two it found only a barrier 0.3 or 0.5 eV (5 or 48%) higher. Of eight with a partial or stray path, it lowered one by 1.05 eV (75% of those barriers' mean). Of 11 with no barrier, it gave a saddle in one. ", "Energies are electronic ones, extrapolated to no smearing, with no zero-point, thermal or entropy terms and no spin–orbit coupling. They hold for this slab and coverage, and the slab's size wasn't varied for this case.", "A surface that earlier steps prepared may not be in its lowest form. ", "A radical's barrier depends on the side from which it comes, and even a harder search can miss the best side. "], "doubts": ["Semilocal DFT spreads an unpaired electron too widely, which usually lowers a radical's barriers, and can remove them.", "Spin–orbit coupling is left out. It lowers a free halogen atom more than a bound one, so energies from the gas are too low, slightly for Cl and most for I.", "Some of these results are doubtful; see the notes after them."], "reacting_bonds": {"mechanism_searched": "The radical binds to the reacting Si atom, and the bond parts. An attack on the bond's other atom is another step.", "site_and_mechanism": "directly", "bonds_to_form": ["Si49–Br83"], "bonds_to_break": ["Si49–Si48"]}, "outcome": "One saddle was found on the path.", "values": [{"quantity": "barrier", "definition": "The energy of the saddle less that of the adsorbed complex. The path itself starts 0.07 eV above the latter, and no barrier between those two was calculated.", "eV": {"r²SCAN+rVV10": 0.16, "HSE06-D3(BJ)": 0.22, "rev-vdW-DF2": 0.11, "RPBE": 0.63, "ωB97M-V on a cluster": 0.15}, "agreement": "The slab's 3 methods with dispersion span 0.11 eV, or 69% of r²SCAN+rVV10's value.", "zero_point_term_to_add_eV": {"r²SCAN+rVV10": 0.0}}, {"quantity": "saddle's energy from the gas", "definition": "The energy of the saddle less that of the reactants apart. It's negative where the saddle lies below the gas's level.", "eV": {"r²SCAN+rVV10": -0.2, "HSE06-D3(BJ)": -0.07, "rev-vdW-DF2": -0.34, "RPBE": 0.45, "ωB97M-V on a cluster": 0.04}, "agreement": "The slab's 3 methods with dispersion agree on the sign, and span 0.27 eV, or 135% of r²SCAN+rVV10's value. RPBE, without dispersion, has the opposite sign to r²SCAN+rVV10. ωB97M-V on a cluster has the opposite sign to r²SCAN+rVV10.", "zero_point_term_to_add_eV": {"r²SCAN+rVV10": 0.0}}, {"quantity": "reverse barrier", "definition": "The energy of the saddle less that of the path's end.", "eV": {"r²SCAN+rVV10": 1.73, "HSE06-D3(BJ)": 1.85, "rev-vdW-DF2": 1.42, "RPBE": 1.54, "ωB97M-V on a cluster": 1.83}, "agreement": "The slab's 3 methods with dispersion span 0.43 eV, or 25% of r²SCAN+rVV10's value.", "zero_point_term_to_add_eV": {"r²SCAN+rVV10": -0.03}}, {"quantity": "adsorption energy", "definition": "The energy of the adsorbed complex less that of the reactants apart. It's negative where the gas binds, before it reacts. Only places near the reacting sites were searched.", "eV": {"r²SCAN+rVV10": -0.36, "HSE06-D3(BJ)": -0.29, "rev-vdW-DF2": -0.45, "RPBE": -0.19, "ωB97M-V on a cluster": -0.11}, "agreement": "The slab's 3 methods with dispersion agree on the sign, and span 0.16 eV, or 44% of r²SCAN+rVV10's value. RPBE, without dispersion, has the same sign as r²SCAN+rVV10.", "zero_point_term_to_add_eV": {"r²SCAN+rVV10": 0.0}}, {"quantity": "reaction energy", "definition": "The energy of the path's end less that of the reactants apart. It's negative where the step releases energy. The product is the minimum in which this path ends, and may not be the lowest.", "eV": {"r²SCAN+rVV10": -1.93, "HSE06-D3(BJ)": -1.91, "rev-vdW-DF2": -1.76, "RPBE": -1.09, "ωB97M-V on a cluster": -1.79}, "agreement": "The slab's 3 methods with dispersion agree on the sign, and span 0.17 eV, or 9% of r²SCAN+rVV10's value. RPBE, without dispersion, has the same sign as r²SCAN+rVV10.", "zero_point_term_to_add_eV": {"r²SCAN+rVV10": 0.03}}], "rate_constants": {"about": "log₁₀ of rates in s⁻¹ over one saddle at one site, by harmonic transition-state theory. Each takes its method's energies, and r²SCAN+rVV10's quantum vibrations of the atoms that the zero-point terms cover, with those under 50 cm⁻¹ raised to that. The spread is that of the methods with dispersion. It isn't the whole error, since tunnelling, other paths, anharmonic motion and the other atoms' entropy are left out. None is given where a barrier is too low for the theory, or from a molecule that the method binds by under 3kT. They haven't been checked against measurements, and aren't rates of growth or etching.", "tables": [{"of": "From the gas over the saddle. It's for a free site and an ideal gas at 1 Torr, and holds while adsorbed molecules mostly desorb again. None is given where they would mostly fill the site.", "rates": [{"celsius": 25, "log10_per_second": {"r²SCAN+rVV10": null, "HSE06-D3(BJ)": 4.6, "rev-vdW-DF2": null, "RPBE": -4.1, "ωB97M-V on a cluster": 2.8}}, {"celsius": 250, "log10_per_second": {"r²SCAN+rVV10": null, "HSE06-D3(BJ)": 4.2, "rev-vdW-DF2": null, "RPBE": -0.7, "ωB97M-V on a cluster": 3.2}}, {"celsius": 600, "log10_per_second": {"r²SCAN+rVV10": null, "HSE06-D3(BJ)": 4.1, "rev-vdW-DF2": null, "RPBE": 1.1, "ωB97M-V on a cluster": 3.4}}]}, {"of": "From the adsorbed complex over the saddle. The molecule can desorb instead, so this doesn't rank gases by how readily they react.", "rates": [{"celsius": 25, "log10_per_second": {"r²SCAN+rVV10": 9.6, "HSE06-D3(BJ)": 8.5, "rev-vdW-DF2": 10.4, "RPBE": 1.6, "ωB97M-V on a cluster": 9.8}, "spread_in_decades": 1.9}, {"celsius": 250, "log10_per_second": {"r²SCAN+rVV10": 10.7, "HSE06-D3(BJ)": 10.1, "rev-vdW-DF2": 11.2, "RPBE": 6.2, "ωB97M-V on a cluster": null}}, {"celsius": 600, "log10_per_second": {"r²SCAN+rVV10": 11.4, "HSE06-D3(BJ)": 11.0, "rev-vdW-DF2": 11.6, "RPBE": null, "ωB97M-V on a cluster": null}}]}, {"of": "Backwards from the path's end over the saddle.", "rates": [{"celsius": 25, "log10_per_second": {"r²SCAN+rVV10": -16.0, "HSE06-D3(BJ)": -18.1, "rev-vdW-DF2": -10.9, "RPBE": -12.9, "ωB97M-V on a cluster": -17.8}, "spread_in_decades": 7.2}, {"celsius": 250, "log10_per_second": {"r²SCAN+rVV10": -3.6, "HSE06-D3(BJ)": -4.7, "rev-vdW-DF2": -0.6, "RPBE": -1.8, "ωB97M-V on a cluster": -4.5}, "spread_in_decades": 4.1}, {"celsius": 600, "log10_per_second": {"r²SCAN+rVV10": 3.1, "HSE06-D3(BJ)": 2.4, "rev-vdW-DF2": 4.8, "RPBE": 4.1, "ωB97M-V on a cluster": 2.5}, "spread_in_decades": 2.4}]}]}, "notes": ["Where two minima follow each other on the path, the saddle between them wasn't located. They can differ in conformation or in bonding.", "A separate search over sites and conformers found no product of this equation alone that lies more than 0.05 eV below this path's.", "HSE06-D3(BJ)'s values, and those on a cluster that build on them, are less sure, since the program warned of the path's end (dispersion reference change)."], "states": {"about": "All of these are r²SCAN+rVV10's, unless a key names another method. An atom's number is its place in the cell, and a bonded neighbour is any atom within about 1.3 times the sum of the covalent radii, which at a saddle can be a mere contact. Energies count from the surface before the step, with any arriving gas far away. An imaginary wavenumber is from DFT's curvature along a direction that the optimiser's model gave, so its size is a lower limit. Bader's charges are left out where their basins were doubtful, and on a slab with covalent bonds between like atoms, where their signs can mislead. Löwdin's are on another scale, and are too positive by the electrons that their orbitals miss, as their mean shows. Atoms' moments are Hirshfeld's. A slab's gap and edges are those of the whole thin slab at its k-points, surface states and underside included, so they aren't the material's own. Those points omit Γ, so they can overstate even the slab's gap, and serve only to compare states. The dipole is the whole cell's, and is positive where its positive end is on top.", "in_order": [{"state": "the surface before the step", "is": "a minimum", "lengths_Å": {"Si49–Si48": 2.41}, "bonded_neighbours_Å": {"Si48": "Si36 2.34, Si56 2.37, Si49 2.41, Si33 2.43", "Si49": "Cl73 2.04, Cl81 2.11, Si41 2.33, Si48 2.41"}, "loewdin_charges_e": {"Si48": 0.0, "Si49": 0.63, "mean of all atoms": 0.04}, "gap_eV": {"r²SCAN+rVV10": 1.61, "HSE06-D3(BJ)": 2.06}, "band_edges_from_the_vacuum_eV": {"r²SCAN+rVV10": {"highest_filled": -6.17, "lowest_empty": -4.56}, "HSE06-D3(BJ)": {"highest_filled": -6.51, "lowest_empty": -4.45}}, "dipole_e_Å": -0.63}, {"state": "the arriving gas", "is": "an atom of Br", "bonded_neighbours_Å": {"Br83": "none"}, "loewdin_charges_e": {"Br83": 0.01, "mean of all atoms": 0.01}, "moments_muB": {"molecule": 1.0, "Br83": 1.0}}, {"state": "the adsorbed complex", "is": "a minimum off the path, the lowest that was found with the gas whole, which may lie at another site", "energy_eV": -0.36, "lengths_Å": {"Br83–Cl81": 2.87, "Br83–Cl82": 3.65}, "bonded_neighbours_Å": {"Cl81": "Si49 2.13", "Cl82": "Si52 2.11, Si49 2.63", "Br83": "none"}, "loewdin_charges_e": {"Cl81": -0.12, "Cl82": -0.11, "Br83": -0.18, "mean of all atoms": 0.04}, "moments_muB": {"cell": 1.0, "Br83": 0.76, "Cl81": 0.16}, "gap_eV": {"r²SCAN+rVV10": 0.63, "HSE06-D3(BJ)": 1.24}, "dipole_e_Å": -0.94, "other_bonds_since_the_reactants": "Si49–Cl82 formed"}, {"state": "the path's start", "is": "a minimum", "energy_eV": -0.29, "lengths_Å": {"Si49–Br83": 5.06, "Si49–Si48": 2.41}}, {"state": "intermediate 1", "is": "a minimum", "energy_eV": -0.23, "lengths_Å": {"Si49–Br83": 3.41, "Si49–Si48": 2.45}}, {"state": "the saddle", "is": "a saddle", "energy_eV": -0.2, "lengths_Å": {"Si49–Br83": 3.02, "Si49–Si48": 2.47}, "angles_deg": {"Si48–Si49–Br83": 83}, "imaginary_wavenumber_per_cm": 115, "bonded_neighbours_Å": {"Si48": "Si56 2.39, Si36 2.40, Si33 2.43, Si49 2.47", "Si49": "Cl73 2.06, Cl81 2.09, Si41 2.34, Si48 2.47", "Br83": "none"}, "loewdin_charges_e": {"Si48": 0.03, "Si49": 0.64, "Br83": -0.22, "mean of all atoms": 0.04}, "moments_muB": {"cell": 1.0, "Br83": 0.54, "Cl80": 0.11}, "gap_eV": {"r²SCAN+rVV10": 0.09, "HSE06-D3(BJ)": 0.45}, "dipole_e_Å": -0.77}, {"state": "the path's end", "is": "a minimum", "energy_eV": -1.93, "lengths_Å": {"Si49–Br83": 2.22, "Si49–Si48": 3.98}, "bonded_neighbours_Å": {"Si48": "Si33 2.32, Si56 2.32, Si36 2.33", "Si49": "Cl73 2.05, Cl81 2.05, Br83 2.22, Si41 2.39", "Br83": "Si49 2.22"}, "loewdin_charges_e": {"Si48": 0.01, "Si49": 0.8, "Br83": -0.09, "mean of all atoms": 0.04}, "moments_muB": {"cell": 1.0, "Si48": 0.49}, "gap_eV": {"r²SCAN+rVV10": 0.93, "HSE06-D3(BJ)": 1.27}, "dipole_e_Å": -0.59}]}, "structures": {"about": "Positions in Å of the reacting groups and the atoms that hold them, with the vacuum along +z. The minima and saddles are r²SCAN+rVV10's. The slab is periodic in its plane, so two bonded atoms may be printed a cell apart.", "the path's start": "Si33 0.06 5.39 12.54; Si36 2.80 2.68 12.29; Si41 4.11 6.95 13.65; Si48 1.58 3.98 13.80; Si49 2.93 5.52 15.06; Si56 0.58 2.17 14.98; Cl73 1.43 6.10 16.31; Cl81 4.53 5.42 16.44; Br83 4.33 3.06 19.26", "the saddle": "Si33 0.05 5.40 12.55; Si36 2.78 2.76 12.41; Si41 4.19 6.86 13.58; Si48 1.52 4.10 13.97; Si49 2.98 5.68 15.20; Si56 0.55 2.15 14.97; Cl73 2.19 7.43 15.95; Cl81 4.53 5.46 16.58; Br83 1.14 5.00 17.50", "the path's end": "Si33 -0.01 5.45 12.41; Si36 2.74 2.73 12.24; Si41 4.17 6.84 13.96; Si48 1.37 4.02 13.61; Si49 3.19 6.52 16.11; Si56 0.46 2.28 14.85; Cl73 2.87 8.51 16.49; Cl81 4.34 5.95 17.70; Br83 1.19 5.60 16.38"}, "notes_on_the_results": {"doubts": ["The layer is crowded, with a Cl of the reacting atom 2.93 Å from another atom's, and the energies include that strain or its relief.", "A lower electronic state turned up at the path's end, and was relaxed there. The path itself was followed in a higher one."]}, "run_times": ["search for the lowest product with the learned potential PET-MAD and D3(BJ), 2 runs (82 to 83 atoms): 133 to 233 s each on 16 vCPUs (AMD EPYC, Intel Xeon).", "r²SCAN+rVV10 relaxation, with the learned potential PET-MAD choosing the steps, 11 runs (80 to 83 atoms): 18 to 1,562 s each on 16 vCPUs (AMD EPYC, AMD EPYC 9755, Intel Xeon).", "r²SCAN+rVV10 single point, with a search for lower electronic states, 15 runs (80 to 83 atoms): 46 to 565 s each on 16 vCPUs (AMD EPYC, AMD EPYC 9755, Intel Xeon, Intel Xeon 6975P-C).", "r²SCAN+rVV10 relaxation of a molecule in the DFT code, with the learned potential PET-MAD choosing the steps, 2 runs (1 to 2 atoms): 10 to 67 s each on 8 vCPUs (AMD EPYC).", "r²SCAN+rVV10 single point of a molecule in the DFT code, with a search for lower electronic states, 2 runs (1 to 2 atoms): 13 to 63 s each on 8 vCPUs (AMD EPYC).", "relaxations with the learned potential PET-MAD and D3(BJ) (82 atoms): 205 s on 8 vCPUs (AMD EPYC).", "search for the step's paths with the learned potential PET-MAD and D3(BJ) (83 atoms): 1,116 s on 16 vCPUs (AMD EPYC).", "starts for a second search with the learned potential PET-MAD and D3(BJ) (83 atoms): 204 s on 8 vCPUs (AMD EPYC).", "searches for saddles and their ends with a learned potential, and not DFT (83 atoms): 75 s on one shared H100.", "single points on a second search's paths with the learned potential PET-MAD and D3(BJ) (83 atoms): 37 s on 4 vCPUs (AMD EPYC).", "r²SCAN+rVV10 search for saddles and their ends in the DFT code, with the learned potential PET-MAD choosing the steps (83 atoms): 7,286 s on 16 vCPUs (AMD EPYC).", "first guesses at the step's saddles with the learned potential PET-MAD and D3(BJ) (83 atoms): 121 s on 16 vCPUs (Intel Xeon).", "relaxations with a learned potential, and not DFT (83 atoms): 25 s on one shared H100.", "checks of the proposed structures with the learned potential PET-MAD and D3(BJ) (83 atoms): 23 s on 8 vCPUs (AMD EPYC).", "rev-vdW-DF2 single point of a molecule in the DFT code, with a search for lower electronic states (1 atoms): 55 s on 8 vCPUs (AMD EPYC).", "RPBE single point of a molecule in the DFT code, with a search for lower electronic states (1 atoms): 26 s on 8 vCPUs (AMD EPYC).", "HSE06-D3(BJ) single point of a molecule in the DFT code, with a search for lower electronic states (1 atoms): 24 s on 8 vCPUs (AMD EPYC).", "rev-vdW-DF2 single point, with a search for lower electronic states (82 atoms): 37 s on 16 vCPUs (AMD EPYC).", "RPBE single point, with a search for lower electronic states (82 atoms): 27 s on 16 vCPUs (AMD EPYC).", "HSE06-D3(BJ) single point, with a search for lower electronic states (82 atoms): 20 s on one H200.", "rev-vdW-DF2 single points on 3 structures in the DFT code, with a search for lower electronic states (83 atoms): 366 s on 16 vCPUs (AMD EPYC 9755).", "RPBE single points on 3 structures in the DFT code, with a search for lower electronic states (83 atoms): 333 s on 16 vCPUs (AMD EPYC 9755).", "HSE06-D3(BJ) single points on 3 structures in the DFT code, with a search for lower electronic states (83 atoms): 50 s on one H100.", "r²SCAN+rVV10 force constants by finite differences in the DFT code, 4 runs (82 to 83 atoms): 256 to 2,011 s each on 16 vCPUs (AMD EPYC, AMD EPYC 9755, Intel Xeon 6975P-C).", "r²SCAN+rVV10 force constants by finite differences in the DFT code (1 atoms): 67 s on 8 vCPUs (AMD EPYC).", "single points of a molecule or a capped cluster in HSE06-D3(BJ), ωB97M-V, r²SCAN+rVV10, in a triple-zeta basis, in the DFT code, 5 runs (1 to 28 atoms): 3 to 378 s each on 8 vCPUs (AMD EPYC, AMD EPYC 9755, Intel Xeon)."]}